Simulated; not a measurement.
{"step": "Ir(CH2CHCH2)3* → Ir(CH2CHCH2)2(CH2CHCH)* + H*", "covered_by": "CO*, 9 in the cell, or 5.6 a nm²", "face": "Ir(111)", "about": "Part of a network of reactions for the thermal atomic layer deposition of Ir on itself. The slab was cut from the crystal at rev-vdW-DF2's lattice (a = 3.859 Å), and is 11.1 Å thick, with its lowest 67% of atoms held. In rev-vdW-DF2's tests of this slab with Cl, CO and an adatom, a finer k-mesh than the energies' moved an energy of adsorption by up to 0.02 eV (1.0%), a wider cell (where the site was the same) by 0.05 eV (2.3%), and more held layers by 0.06 eV (2.9%), where the percentages are of those energies' mean size.", "method": "Plane-wave PAW DFT in our DFT code. rev-vdW-DF2 made the structures and vibrations, from starts that learned potentials proposed, and r²SCAN+rVV10, optB88-vdW and RPBE are single points on those structures. optB88-vdW is close kin to rev-vdW-DF2, so their agreement shows little. RPBE has no dispersion, so it binds large fragments too weakly, to the slab and to each other. A star marks what is adsorbed. Energies are electronic, with no zero-point energy unless they say so. PET-MAD ran with D3 dispersion. The slab is Ir150, with its lowest 100 atoms held, in a cell of 1.61 nm² by 30 Å, with a dipole correction. Its k-mesh is 2×2 shifted for structures and 3×3 shifted for energies, which are extrapolated from a Gaussian smearing of 0.2 eV. Each energy had a search for lower electronic states. rev-vdW-DF2's also tested for a magnet, and the other methods have spin only where it found one. In a bond or a structure the slab's atoms are marked (s) and the layer's (l), and z is from the slab's highest atom under the layer alone. Atoms count as bonded within 1.22 times the sum of their covalent radii plus 0.1 Å, and hollows of different stacking aren't told apart. Wavenumbers are with the slab held still, so by the reduced mass the stretch of a bond to one of its atoms is too low, by up to about half where that atom is much the lighter. The layer is held still too, so the stretch of a heavy atom's bond to one of its light atoms can be several times too low. The layer's copies are spectators, and whatever the equation names is added to them. Every structure has that same count, which stay whole on the slab but are arranged anew, and its energy is taken against the layer alone, as its own search arranged it, which needn't be the lowest way. What is added can squeeze the spectators into the rest of a small cell, which can cost more than on a wide face at this coverage. Only a metal atom that is added, bare or in a complex, may bond to spectators, and not if one of its ligands is their like. Any other bond to one counts as another species, and so as another step. Whether such a layer would form, or last at a process's temperature, isn't tested here. Each reactant and product is at its lowest found, in a cell of its own with the whole layer. But Ir(CH2CHCH2)3* was sought by landing the free molecule, so a lower form may lie behind a barrier. A path may pass through such a form, and the values still count from the given one.", "the_layer_alone_in_rev-vdW-DF2": {"copies_by_their_bonds": {"C to 1 Ir": 9}}, "search": "The learned potential PET-MAD began 18 scans and 40 guesses with the bonds half made, tried tops in 80 further arrangements of the spectators, and refined the lowest. A further search put DFT's top on the clean face among the spectators. DFT tried only the lowest few paths, and a lower one may exist. Moves between sites, of the spectators too, are taken to be faster than the step.", "known_errors": ["Against 15 barriers of small molecules on Ru, Rh, Ir and NiAl, derived from measurements (three are those of functionals that match molecular beams, one of them RPBE), the mean absolute error was 0.41 eV (46% of the mean size) in rev-vdW-DF2, 0.50 (55%) in r²SCAN+rVV10, 0.35 (39%) in optB88-vdW and 0.16 (18%) in RPBE. On average rev-vdW-DF2 put the 7 from the gas 0.56 eV (77%) too low, the 5 splittings on the surface 0.29 eV (31%) too low and the 3 recombinations 0.28 eV (22%) too high. In rev-vdW-DF2, 29 differences between them of over 0.2 eV (0.87 on average) were 58% off, and 86% had the right sign. So rev-vdW-DF2 missed our pass mark (0.2 eV and 25%, with differences under 50% off and 85% right in sign). RPBE met it. Trends between faces are barely tested. No measured case had a halogen, a precursor or a large ligand, or was on Mo or a silicide.", "In all 26 whole reactions that were checked against tabulated enthalpies (of metal halides, carbonyls and RuO₄), all four methods put the way from the gaseous precursor to the film too far uphill, by a mean 1.6 to 1.9 eV a molecule (47% to 57% of the mean size). Their spread doesn't show this error, and how it's shared among the steps is unknown.", "That check is of clean faces. Among spectators only two values were checked, water's binding among O on Ru and CO's barrier to burning among O on Rh (with 0.44 of a layer, against the measured 0.5), and the mean absolute error was 0.18 eV (20% of the mean size) in rev-vdW-DF2, 0.33 (37%) in r²SCAN+rVV10, 0.18 (21%) in optB88-vdW and 0.27 (30%) in RPBE. These are too few for a pass.", "A lower arrangement may exist. A fragment that is no step's reactant has seldom had such a start.", "Of 161 random states and tops on covered faces, a search twice as long from another seed found one lower by over 0.1 eV for 29 (18%), by 1.12 eV at most, and only a higher one for 25. It found one for 1 of the 2 that had none.", "In 14 random cases with no spin in the narrower cells, VASP's r²SCAN+rVV10 gave the saddles' heights over their two ends within 0.008 eV of this program's on average (1.0% of their mean size), and 0.04 eV at worst."], "outcome": "The top is a saddle that was converged on DFT's forces, with a negative curvature along its mode. DFT relaxations from its two sides gave the structures before and after it. Those could stop at 0.05 eV/Å, so either may be a shelf and no true minimum.", "top_above_the_reactants_eV": {"covered": {"rev-vdW-DF2": 0.48, "r²SCAN+rVV10": 0.35, "optB88-vdW": 0.58, "RPBE": 1.44, "range": "1.09 eV, 153% of their mean size (0.23 eV without RPBE)"}, "clean": {"rev-vdW-DF2": 0.33, "r²SCAN+rVV10": 0.24, "optB88-vdW": 0.4, "RPBE": 0.85}}, "top_above_the_free_molecule_eV": {"covered": {"rev-vdW-DF2": -0.77, "r²SCAN+rVV10": -1.23, "optB88-vdW": -0.85, "RPBE": 2.0, "range": "3.23 eV, 266% of their mean size (0.46 eV without RPBE)", "signs": "differ, but only by RPBE's"}, "clean": {"rev-vdW-DF2": -1.14, "r²SCAN+rVV10": -1.56, "optB88-vdW": -1.13, "RPBE": 0.9}}, "rise_of_the_top_from_the_clean_face_eV": {"rev-vdW-DF2": 0.37, "r²SCAN+rVV10": 0.33, "optB88-vdW": 0.28, "RPBE": 1.1, "range": "0.82 eV, 158% of their mean size (0.09 eV without RPBE)", "signs": "agree"}, "rates": {"about": "By transition-state theory, at kT/h over the highest in free energy of the top and the two sides, with no tunnelling, diffusion or count of equivalent paths. Where two fragments meet, a constant is per site, and is to be multiplied by both coverages. The adsorbate's atoms vibrate harmonically on a rigid slab, with imaginary modes and those under 50 cm⁻¹ raised to that, which understates the entropy of what is loosely bound. They leave out the layer's own vibrations and the entropy of its arrangements. The products apart have no energy here, so no rise to them is counted.", "°C": [200, 300, 400], "forward": {"rev-vdW-DF2_zero_point_change_to_the_top_eV": -0.13, "rev-vdW-DF2_prefactor_over_the_top_at_300_°C_per_s": "1.0e+12", "log10_rate_constant_per_s": {"rev-vdW-DF2": [8.3, 9.0, 9.4], "r²SCAN+rVV10": [9.6, 10.0, 10.4], "optB88-vdW": [7.2, 8.0, 8.7], "RPBE": [-2.0, 0.4, 2.2], "range": [11.6, 9.6, 8.2], "range_without_RPBE": [2.4, 2.0, 1.7]}}, "from_the_gas": {"about": "Of an ideal gas that is trapped at every collision, and then either leaves or takes this step, on 15 sites a nm². It assumes a free way to where the path begins, which may be a ready hole in the layer, so the real chance may be orders of magnitude lower.", "collisions_per_site_and_s_at_10_Pa": [4500.0, 4100.0, 3800.0], "log10_chance_per_collision_if_the_way_in_is_free": {"rev-vdW-DF2": [0.0, 0.0, -0.1], "r²SCAN+rVV10": [0.0, 0.0, 0.0], "optB88-vdW": [0.0, 0.0, 0.0], "RPBE": [-26.7, -23.0, -20.4], "range": [26.7, 23.0, 20.4], "range_without_RPBE": [0.0, 0.0, 0.1]}}}, "in_rev-vdW-DF2": {"apart": {"Ir(CH2CHCH2)3*": "C to 1 Ir", "H*": "H to 1 Ir"}, "along_the_path": {"before": {"eV_against_the_top_on_the_structures_mesh": -0.14, "parting_C2–H3_Å": 1.16, "bonded": "C to 1 Ir"}, "top": {"eV_against_the_top_on_the_structures_mesh": 0.0, "parting_C2–H3_Å": 1.49, "bonded": "C to 2 Ir; H to 1 Ir"}, "after": {"eV_against_the_top_on_the_structures_mesh": -0.3, "parting_C2–H3_Å": 2.36, "bonded": "C to 2 Ir; H to 1 Ir"}}, "at_the_top": {"bonds_to_the_slab_Å": {"C2–Ir(s)": [2.09, 2.22], "H3–Ir(s)": [1.65]}, "own_bonds_Å": {"Ir1–C5": 2.28, "C2–C5": 1.47, "Ir1–C7": 2.23, "C5–C7": 1.41, "Ir1–C10": 2.18, "Ir1–C13": 2.19, "C10–C13": 1.43, "Ir1–C15": 2.23, "C13–C15": 1.41, "Ir1–C18": 2.23, "Ir1–C21": 2.14, "C18–C21": 1.41, "Ir1–C23": 2.16, "C21–C23": 1.44}, "bader_charge_e": 0.4, "bader_charges_e": {"Ir1": 0.54, "C2": -0.19, "C5": -0.07, "C7": -0.08, "C10": -0.11, "C13": -0.08, "C15": -0.09, "C18": -0.11, "C21": -0.05, "C23": -0.07}, "work_function_eV": {"the_layer_alone": 6.1, "with_it": 4.9}, "wavenumbers_cm-1": "617i 37 41 65 69 106 138 171 178 220 243 261 306 317 337 355 369 393 405 412 416 483 552 575 629 639 774 781 792 804 820 893 901 904 924 928 933 944 961 966 974 987 1010 1018 1025 1103 1154 1163 1199 1206 1213 1221 1354 1367 1372 1432 1445 1461 1470 1482 1949 2916 2920 2922 2956 2997 3027 3031 3035 3067 3075 3094 3111 3112 3122", "to_the_nearest_spectators_Å": ["H3–C(l) 2.62", "H3–C(l) 2.65", "H20–O(l) 2.69"], "structure_Å": "Ir1 0.00 0.00 3.02; C2 2.08 -1.73 1.58; H3 2.69 -3.08 1.53; H4 2.95 -1.23 2.03; C5 1.04 -1.98 2.59; H6 0.24 -2.67 2.32; C7 1.22 -1.62 3.94; H8 2.20 -1.26 4.27; H9 0.63 -2.10 4.72; C10 -1.91 1.05 2.96; H11 -2.14 1.65 2.07; H12 -2.06 1.59 3.90; C13 -2.16 -0.36 2.90; H14 -2.54 -0.83 1.99; C15 -1.66 -1.15 3.95; H16 -1.68 -0.79 4.98; H17 -1.67 -2.24 3.83; C18 1.90 1.17 3.01; H19 2.26 1.56 2.05; H20 2.65 0.63 3.59; C21 0.85 1.85 3.67; H22 0.39 2.75 3.27; C23 0.33 1.15 4.82; H24 1.03 0.61 5.47; H25 -0.55 1.54 5.32; Ir(s) 2.63 -3.04 -0.12; Ir(s) 1.27 -0.69 -0.06; C(l) 5.29 -2.91 1.81; C(l) 1.34 -5.35 1.82; O(l) 5.19 1.25 2.96"}}, "notes": ["Ir(CH2CHCH2)3* is bound differently on the clean face (C to 1 Ir (×2)), so the two faces' values are of unlike states.", "In RPBE the reactant lies above the free molecule at this structure, so barriers and rates from that state mean little there."], "doubts": ["The barrier to getting through the layer from the gas has no estimate here, and may be what limits this step."], "run_times": ["a search for a fragment's layers with the learned potential PET-MAD (212 atoms): 5,103 s on 16 vCPUs (AMD EPYC).", "anneals by molecular dynamics, and relaxations with a learned potential, and not DFT (168 atoms): 141 s on one shared H100.", "relaxations with a learned potential, and not DFT (168 atoms): 1 s on one shared H100.", "rev-vdW-DF2 relaxation of a slab in our DFT code, 4 runs (168 atoms): 200 to 463 s each on 16 vCPUs (AMD EPYC, Intel Xeon).", "a run of our DFT code that needed more memory, 3 runs (168 to 193 atoms): 260 to 694 s each on 16 vCPUs (AMD EPYC, Intel Xeon).", "rev-vdW-DF2 single point on a slab in our DFT code, with a search for lower electronic states, 3 runs (168 to 193 atoms): 722 to 1,135 s each on 32 vCPUs (AMD EPYC, Intel Xeon).", "a search for a fragment's poses with the learned potential PET-MAD (175 atoms): 2,022 s on 16 vCPUs (AMD EPYC).", "a search for a step's saddles with the learned potential PET-MAD, 3 runs (175 to 193 atoms): 1,313 to 4,516 s each on 16 vCPUs (AMD EPYC, Intel Xeon).", "a search for a fragment's poses among spectators with the learned potential PET-MAD (193 atoms): 969 s on 16 vCPUs (Intel Xeon).", "rev-vdW-DF2 search for a saddle and its ends in our DFT code, with the learned potential PET-MAD choosing the steps, 3 runs (193 atoms): 1,413 to 5,083 s each on 16 vCPUs (AMD EPYC, Intel Xeon).", "r²SCAN+rVV10 single point on a slab in our DFT code, with a search for lower electronic states, 2 runs (168 to 193 atoms): 678 to 980 s each on 16 vCPUs (AMD EPYC, Intel Xeon).", "optB88-vdW single point on a slab in our DFT code, with a search for lower electronic states, 2 runs (168 to 193 atoms): 211 to 270 s each on 16 vCPUs (AMD EPYC).", "RPBE single point on a slab in our DFT code, with a search for lower electronic states, 2 runs (168 to 193 atoms): 236 to 288 s each on 16 vCPUs (AMD EPYC, Intel Xeon).", "rev-vdW-DF2 single point on a slab in our DFT code, with a search for lower electronic states (168 atoms): 275 s on 16 vCPUs (Intel Xeon).", "rev-vdW-DF2 force constants of an adsorbate by finite differences in our DFT code, 5 runs (193 atoms): 1,591 to 3,185 s each on 16 vCPUs (AMD EPYC)."]}